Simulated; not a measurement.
{"formula": "Cr6Rh5Pt", "space_group": "Immm", "property": "orbital make-up of the electronic states", "method": {"name": "r²SCAN, with Löwdin's projections of the states", "program": "our DFT code", "known_error": "In our tests on 61 crystals, our DFT code and VASP agreed within 0.05 eV on a centre and 1 point on a share nine times in ten, but another choice of orbitals often changes a share by 10 to 60% of itself, and typically moves a centre by 0.1 eV, or by 0.3 for an early metal's d and 0.7 for a metal's p."}, "notes": ["Our DFT code projects the states on free atoms' orbitals, made orthogonal by Löwdin's method, and our own script averages over energy, so counts and shares are approximate.", "A shell's centre is the mean energy of the middle 80% of its filled states, over all its element's atoms, and its marks are the means around their 10% and 90% points. Its count includes its share of the bonds, so a formally empty shell has one too.", "Energies are from the Fermi level, and states are counted down to −12 eV, or −17 for Cr 3d. A shell may have gaps between its marks, so its centre is a mean and needn't be a level. Weight in a distant band can pull a mark far out, and the centre too.", "Densities of states are of both spins, and are converged to about 5%, except beside narrow peaks and in dips. Those at the Fermi level are averaged over about 0.1 eV, so beside a steep edge they take in its tail.", "The rest of the states lies in shells that aren't named, such as most elements' outer s, or in no orbital, as between the atoms. Most metals' empty p shells aren't projected on, so their neighbours' counts and shares take in part of that weight.", "These states are calculated without spin–orbit coupling, which would split Pt 5d.", "The remaining notes are on the crystal's structure and ground state.", "r²SCAN puts the magnetic metals Cr, Fe and Co too low in energy beside many of their compounds, so one that has been made can seem unstable, most of all where that element is among its competing phases.", "r²SCAN can give a metal moments that are too large, or that the real one lacks, and can choose the wrong order.", "r²SCAN's large moments on Cr made several metals' volumes over 5% too large in our tests."], "values": {"filled_shells": {"Cr 3d": {"electrons_per_atom": 4.9, "centre_eV": -1.94, "lower_mark_eV": -4.4, "upper_mark_eV": -0.5}, "Rh 4d": {"electrons_per_atom": 8.3, "centre_eV": -2.79, "lower_mark_eV": -4.7, "upper_mark_eV": -0.8}, "Pt 5d": {"electrons_per_atom": 8.9, "centre_eV": -3.97, "lower_mark_eV": -5.3, "upper_mark_eV": -1.4}}, "states_at_the_fermi_level_per_eV_per_atom": 1.0, "mean_states_per_eV_per_atom_in_ranges_from_the_fermi_level": {"−1.5 to 0 eV": 1.45, "−0.3 to 0 eV": 1.04, "0 to 0.3 eV": 0.84, "0 to 1.5 eV": 0.6}, "shares_at_the_fermi_level_percent": {"Cr 3d": 46, "Rh 4d": 29, "Pt 5d": 3, "the rest": 22}, "states_at_the_fermi_level_per_eV_per_atom_of_its_element": {"Cr 3d": 0.92, "Rh 4d": 0.71, "Pt 5d": 0.36}}, "structure": {"cell": {"a": 3.852, "b": 7.393, "c": 11.566}, "sites": [["Cr", "4g", 0, 0.2467, 0], ["Cr", "8l", 0, 0.2519, 0.3326], ["Rh", "2b", 0, 0.5, 0.5], ["Rh", "4i", 0, 0, 0.1672], ["Rh", "4j", 0.5, 0, 0.3324], ["Pt", "2c", 0.5, 0.5, 0]], "relaxed_in": "r²SCAN", "starting_structure": "a calculated one from the Alexandria database"}, "ground_state": {"method": "r²SCAN", "program": "our DFT code", "energy_above_hull_meV_per_atom": 5, "magnetic_order": "antiferromagnetic"}, "notes_on_the_results": {"notes": ["Within 1.5 eV of the Fermi level the density of states, per eV and atom and averaged over about 0.1 eV, is highest (2.08) at −0.80 eV. Within 1.5 eV of the Fermi level it is lowest (0.10) at the upper end of that range."]}, "run_times": {"this_property": ["Our DFT code, r²SCAN single point with density of states (24 atoms, 135 k-points, 918-point k-mesh for the density of states, spin-polarised): 1.7 min on 16 vCPUs (AMD EPYC)."]}}